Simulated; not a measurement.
{"formula": "GeSi", "crystal": "ordered SiGe", "space_group": "F-43m", "property": "how much a point defect lowers the lattice thermal conductivity", "of": {"defect": "P between the atoms", "charge": 1, "unpaired_electrons": 0, "masses_amu": {"P": 31.0}, "1e20_per_cm3_as_percent_of_the_atoms": 0.21}, "series": ["Defects between the atoms in ordered SiGe, at a charge of +1, as scatterers of heat", "P between the atoms in ordered SiGe, at each charge, as a scatterer of heat", "P between the atoms in different crystals, at a charge of +1, as a scatterer of heat"], "method": {"programs": "VASP 6.6.1 for the forces, phono3py 4.13 for three-phonon scattering and the Boltzmann equation, FourPhonon 1.3 for four-phonon scattering, and our own scripts for the sum over the three lowest branches, isotope scattering (by Tamura's formula), relaxations, force constants and T-matrix", "steps": ["The defect's spin and starting structure were taken from a separate search of ours in VASP, among several structures. By that search's energies in r²SCAN, set against HSE06's band edges, this is its stable charge for Fermi levels from 0 to 0.48 eV above the valence-band top, in a gap of 1.09 eV.", "It was relaxed in r²SCAN in supercells of 64 and 216 sites, and from r²SCAN's structure in HSE06 and in PBEsol in 64, each at that method's own lattice constants, in a uniform background charge. Since one k-point can distort a defect in the small supercell, r²SCAN relaxed it there with 4 symmetric ones, and the force that one alone then leaves was taken out of the other two methods' relaxations. Its distances and stretching constants are given for the large supercell in r²SCAN, and for the small one in the other two.", "In each of those, force constants were calculated for the guest and its first neighbours, and for any far-moved or spin-bearing atoms and their neighbours, by moves of ±0.02 Å, with symmetry used for equivalent atoms. In r²SCAN's small supercell that was done for the nearest 15 atoms, out to about the second neighbours, and every method takes the outer ones' part from there. HSE06 and PBEsol take the change from the small supercell to the large one from r²SCAN. Further out, to about 11 Å, the change in the force constants comes from the defect's strain and the pure crystal's third-order constants.", "Each phonon's rate of scattering is the T-matrix's, which holds to all orders for one defect in an endless crystal (after Mingo and others, 2010). It's averaged over the defect's orientations, multiplied by the concentration, and added to the phonon's other rates. A rate that is given for a frequency is a weighted mean over the phonons within about 12% of it, each scaled to it as the fourth power (or within about 20% and as the square, for the pure crystal's). So near a sharp resonance it can be far from the rate at that very frequency. Mass and bonds interfere, so their separate parts don't add up to the whole. A resonance here is a frequency at which one scattering channel's phase shift rises through an odd multiple of π/2, where that channel scatters as strongly as it can. It may be sharp or very broad, and is counted only if the shift goes on by at least 0.1π before it falls back. The shifts are found with the crystal's spectrum smoothed over about 0.2% of its highest frequency, so a resonance that needs a sharper feature of that spectrum, such as a flat band's edge, isn't counted. In 200 tests on coarser grids of frequencies and wavevectors, 96% gave the same result within 3%. In the others the lowest resonance moved by up to 60%, or was found on only one grid.", "The pure crystal was relaxed in each method, at 0 K and with no thermal expansion. HSE06's was relaxed in r²SCAN with the hybrid's change in the forces and stress added, as found in a supercell of 64 atoms.", "Its harmonic force constants come from moving each atom by ±0.02 Å, in r²SCAN in a supercell of 216 atoms. HSE06's and PBEsol's are those, plus the method's own difference from r²SCAN in 64 atoms. Each supercell has one k-point, away from Γ, and a cutoff of 420 eV. The host's Ge has its d shell in the PAW core. The dipoles' long-range part has VASP's Born charges in PBEsol, and the electronic permittivity in r²SCAN from our DFT code.", "Its third- and fourth-order constants were fitted to the forces in small, randomly shaken supercells, in r²SCAN and in PBEsol. HSE06 has no fit of its own. It takes r²SCAN's, with the third order multiplied by 1.01, the ratio of the two methods' cubic forces in one shaken supercell.", "The conductivity is the lattice's alone, with three-phonon, four-phonon and natural isotope scattering, and is a mean over directions unless one is named. Relaxation times were summed over a mesh of 29,791 wavevectors, except in the three lowest branches, which our own script summed over 6,000 distinct ones that crowd towards Γ. There the three- and four-phonon rates are interpolated, with the three-phonon ones near Γ calculated on meshes two and four times as fine. For longer waves than were calculated, both are taken to fall as the square of the frequency. What the full solution of the Boltzmann equation adds to the relaxation times' result was taken from a mesh of 9,261 wavevectors, and the tunnelling between branches was added."], "known_error": "This method missed our pass mark against measurements at 300 K. For 11 impurities that give few free carriers, r²SCAN's added thermal resistivity is typically off by a factor of 1.6, either way, where the mark was 1.5. The worst three are off by 2.5 to 3, and the conductivity itself typically by 22%. Of 21 pairs of their samples that differ clearly, 15 are in the right order. A twelfth impurity gave no result. No interstitial is in that check. It's much worse for dopants that give free carriers. For five in Si, 3C-SiC and GaN, the measured added resistivity is typically four times r²SCAN's, and can be far more, probably because the carriers' own scattering is left out. So these values aren't those of a crystal with that many free carriers. The change in the force constants is cut off beyond the nearest atoms, in every method alike. Against r²SCAN's own forces for a frozen sound wave, on ten dopants, that put the bonds' part of the scattering off by about 10% in the middle of the acoustic band, and by a typical factor of 1.5 (2.7 at worst) at the lowest frequencies tested, either way. Against published calculations of 12 defects, r²SCAN's added resistivity is within 40% for nine. For three shallow dopants it's about two to four times smaller than theirs, which we haven't explained."}, "results": {"r²SCAN": {"mean_conductivity_at_300_K_without_free_carriers_W_per_m_K": {"pure": 128, "1e17 per cm³": 127, "1e18 per cm³": 123, "1e19 per cm³": 101, "1e20 per cm³": 52.6, "1e21 per cm³": 24.3}, "defects_per_cm3_that_lower_it_by": {"a tenth": 3.6e+18, "half": 5.7e+19}, "with_1e20_defects_per_cm3": {"fall_at_300_K_percent": 59, "added_thermal_resistivity_at_300_K_m_K_per_kW": 11, "conductivity_at_300_K_with_part_of_the_scattering_W_per_m_K": {"the change of the bonds alone, as if the guest had no mass": 49.7}, "other_conductivities_W_per_m_K": {"at 200 K": {"pure": 194, "with_defects": 76.6}, "at 400 K": {"pure": 95.0, "with_defects": 42.1}, "at 600 K": {"pure": 61.1, "with_defects": 31.2}, "with boundaries that limit free paths to 20 nm, at 300 K": {"pure": 10.5, "with_defects": 7.42}, "with boundaries that limit free paths to 100 nm, at 300 K": {"pure": 29.5, "with_defects": 14.8}, "with boundaries that limit free paths to 1000 nm, at 300 K": {"pure": 73.1, "with_defects": 27.3}}, "below_which_half_of_the_heat_is_carried_by_relaxation_times_at_300_K": {"frequency_THz": {"pure": 2.1}, "free_path_nm": {"pure": 780}}, "mean_scattering_rates_of_phonons_at_300_K_per_ns": {"0.5 THz": {"in_the_pure_crystal": 0.74}, "1 THz": {"in_the_pure_crystal": 1.9}, "1.5 THz": {"in_the_pure_crystal": 2.6}, "2 THz": {"in_the_pure_crystal": 4.0}, "3 THz": {"in_the_pure_crystal": 22}, "4 THz": {"in_the_pure_crystal": 33}}}, "lowest_resonance": {"frequency_THz": 1.5}, "the_guest's_neighbours": [{"to": "3 Si", "distance_Å": 2.35, "stretching_constant_eV_per_Å2": 4.1}, {"to": "3 Ge", "distance_Å": 2.51, "stretching_constant_eV_per_Å2": 3.7}], "principal_stiffnesses_against_moving_that_atom_alone_eV_per_Å2": {"P": [5.2, 7.3, 7.3]}}, "HSE06": {"mean_conductivity_at_300_K_without_free_carriers_W_per_m_K": {"pure": 133, "1e17 per cm³": 133, "1e18 per cm³": 130, "1e19 per cm³": 113, "1e20 per cm³": 63.9, "1e21 per cm³": 25.8}, "defects_per_cm3_that_lower_it_by": {"a tenth": 5.6e+18, "half": 8.8e+19}, "with_1e20_defects_per_cm3": {"fall_at_300_K_percent": 52, "added_thermal_resistivity_at_300_K_m_K_per_kW": 8.2, "conductivity_at_300_K_with_part_of_the_scattering_W_per_m_K": {"the change of the bonds alone, as if the guest had no mass": 58.9}, "other_conductivities_W_per_m_K": {"at 200 K": {"pure": 203, "with_defects": 92.2}, "at 400 K": {"pure": 99.5, "with_defects": 50.7}, "at 600 K": {"pure": 64.4, "with_defects": 36.9}, "with boundaries that limit free paths to 20 nm, at 300 K": {"pure": 10.7, "with_defects": 7.7}, "with boundaries that limit free paths to 100 nm, at 300 K": {"pure": 30.5, "with_defects": 15.8}, "with boundaries that limit free paths to 1000 nm, at 300 K": {"pure": 75.5, "with_defects": 32.2}}, "below_which_half_of_the_heat_is_carried_by_relaxation_times_at_300_K": {"frequency_THz": {"pure": 2.2}, "free_path_nm": {"pure": 810}}, "mean_scattering_rates_of_phonons_at_300_K_per_ns": {"0.5 THz": {"in_the_pure_crystal": 0.68}, "1 THz": {"in_the_pure_crystal": 1.9}, "1.5 THz": {"in_the_pure_crystal": 2.6}, "2 THz": {"in_the_pure_crystal": 3.8}, "3 THz": {"in_the_pure_crystal": 22}, "4 THz": {"in_the_pure_crystal": 30}}}, "lowest_resonance": {"frequency_THz": 0.67}, "the_guest's_neighbours": [{"to": "3 Si", "distance_Å": 2.36, "stretching_constant_eV_per_Å2": 4.1}, {"to": "3 Ge", "distance_Å": 2.49, "stretching_constant_eV_per_Å2": 4.1}], "principal_stiffnesses_against_moving_that_atom_alone_eV_per_Å2": {"P": [5.2, 7.0, 7.0]}}, "PBEsol": {"mean_conductivity_at_300_K_without_free_carriers_W_per_m_K": {"pure": 107, "1e17 per cm³": 107, "1e18 per cm³": 103, "1e19 per cm³": 84.3, "1e20 per cm³": 48.8, "1e21 per cm³": 24.5}, "defects_per_cm3_that_lower_it_by": {"a tenth": 3.2e+18, "half": 7.2e+19}, "with_1e20_defects_per_cm3": {"fall_at_300_K_percent": 55, "added_thermal_resistivity_at_300_K_m_K_per_kW": 11, "conductivity_at_300_K_with_part_of_the_scattering_W_per_m_K": {"the change of the bonds alone, as if the guest had no mass": 51.8}, "other_conductivities_W_per_m_K": {"at 200 K": {"pure": 168, "with_defects": 74.1}, "at 400 K": {"pure": 77.5, "with_defects": 37.6}, "at 600 K": {"pure": 48.1, "with_defects": 26.5}, "with boundaries that limit free paths to 20 nm, at 300 K": {"pure": 9.7, "with_defects": 6.59}, "with boundaries that limit free paths to 100 nm, at 300 K": {"pure": 26.1, "with_defects": 12.2}, "with boundaries that limit free paths to 1000 nm, at 300 K": {"pure": 61.0, "with_defects": 22.9}}, "below_which_half_of_the_heat_is_carried_by_relaxation_times_at_300_K": {"frequency_THz": {"pure": 1.9}, "free_path_nm": {"pure": 840}}, "mean_scattering_rates_of_phonons_at_300_K_per_ns": {"0.5 THz": {"in_the_pure_crystal": 0.9}, "1 THz": {"in_the_pure_crystal": 2.1}, "1.5 THz": {"in_the_pure_crystal": 2.7}, "2 THz": {"in_the_pure_crystal": 7.5}, "3 THz": {"in_the_pure_crystal": 34}, "4 THz": {"in_the_pure_crystal": 35}}}, "lowest_resonance": {"frequency_THz": 1.9}, "the_guest's_neighbours": [{"to": "3 Si", "distance_Å": 2.36, "stretching_constant_eV_per_Å2": 4.3}, {"to": "3 Ge", "distance_Å": 2.51, "stretching_constant_eV_per_Å2": 3.9}], "principal_stiffnesses_against_moving_that_atom_alone_eV_per_Å2": {"P": [4.4, 8.0, 8.0]}}}, "structure": {"host": {"cell_in_Å": {"r²SCAN": {"a": 5.553}, "HSE06": {"a": 5.546}, "PBEsol": {"a": 5.56}}, "sites_in_r²SCAN": [["Ge", "4a", 0.0, 0.0, 0.0], ["Si", "4c", 0.25, 0.25, 0.25]], "starting_structure": "a calculated one from the Materials Project"}, "the_guest's_place_in_r²SCAN_as_fractions_of_the_cell": [0.366, 0.134, 0.866], "nearby_atoms_in_r²SCAN_in_Å_from_the_guest_with_x_along_a_and_y_in_the_plane_of_a_and_b": [["P", 0.0, 0.0, 0.0], ["Si", -0.62, 0.62, 2.18], ["Si", -0.62, -2.18, -0.62], ["Si", 2.18, 0.62, -0.62], ["Ge", -2.25, -0.79, 0.79], ["Ge", 0.79, 2.25, 0.79], ["Ge", 0.79, -0.79, -2.25], ["Ge", -2.0, 2.01, -2.01], ["Si", -3.49, 0.66, -0.66], ["Si", -0.66, 3.49, -0.66], ["Si", -0.66, 0.66, -3.49], ["Si", 2.13, -2.13, 2.13], ["Ge", 0.77, -0.77, 3.56], ["Ge", 0.77, -3.56, 0.77], ["Ge", 3.56, -0.77, 0.77]]}, "notes": {"on all the methods": ["These values are for this defect alone, spread at random, with no clusters or precipitates. The higher concentrations may be far more than the crystal can dissolve.", "A charged defect comes with free carriers or with other defects that balance its charge, and their own scattering is left out, as is any heat that carriers conduct. For a shallow dopant, the free carriers can scatter more than the dopant does.", "Spin–orbit coupling is left out.", "In r²SCAN, the added resistivity at 1e20 per cm³ changes by 1.3% without the finest mesh of wavevectors, by relaxation times, and by 2.1% if the second neighbours' own force constants come from the strain alone.", "In the small supercell, one k-point leaves a force of up to 0.18 eV/Å in r²SCAN on the structure that was relaxed with several. So the defect feels its periodic images strongly there, and the other methods' differences from r²SCAN are less sure.", "The real material's atoms are disordered, which scatters phonons strongly. This ordered model conducts much better, so a defect lowers its conductivity by a larger share.", "The pure crystal's own force constants and scattering rates were calculated once beforehand, in 105 core-hours, which the runs below leave out.", "VASP prints its BRMIX warning once in a charged cell's first, rough run, since that starts from neutral atoms' density. That one is harmless."], "on r²SCAN": ["The guest is held so loosely that it would move by 0.17 Å (root mean square) along its softest direction at 300 K, against 0.08 Å in the pure crystal. Harmonic force constants describe that poorly, so these values are rough.", "Left free, it lost some of the symmetry of r²SCAN's structure in the small supercell, but gained only 2 meV by that. The single k-point lacks that symmetry too and is the likely cause, so it was relaxed again with the symmetry held, and that is the structure used."], "on HSE06": ["The guest is held so loosely that it would move by 0.38 Å (root mean square) along its softest direction at 300 K, against 0.08 Å in the pure crystal. Harmonic force constants describe that poorly, so these values are rough."], "on PBEsol": ["Force constants that should be equal differ from their mean by up to 0.37 eV/Å², or 3% of a host atom's stiffness, so they are rough.", "Left free, it lost some of the symmetry of r²SCAN's structure in the small supercell, but gained under 1 meV by that. The single k-point lacks that symmetry too and is the likely cause, so it was relaxed again with the symmetry held, and that is the structure used."]}, "run_times": ["r²SCAN relaxation in VASP, 4 runs (65 to 217 atoms): 551 to 1,726 s each on 32 vCPUs (AMD EPYC, Intel Xeon).", "r²SCAN relaxation in VASP (65 atoms): 63 s on 16 vCPUs (AMD EPYC).", "r²SCAN force constants in VASP, 2 runs (65 atoms): 1,139 to 1,246 s each on 16 vCPUs (AMD EPYC).", "the change in the force constants, and the supercell's stability, 7 runs: 1 to 3 s each on 4 vCPUs (AMD EPYC, Intel Xeon).", "r²SCAN force constants in VASP, 3 runs (217 atoms): 911 to 1,672 s each on 32 vCPUs (AMD EPYC, Intel Xeon).", "the T-matrix, and the Boltzmann equation in phono3py, 3 runs: 281 to 360 s each on 16 vCPUs (AMD EPYC, Intel Xeon).", "the scattering's phase shifts, for any resonances, 3 runs: 84 to 93 s each on 16 vCPUs (AMD EPYC).", "HSE06 relaxation in VASP (65 atoms): 305 s on 16 vCPUs (AMD EPYC).", "HSE06 force constants in VASP, 2 runs (65 atoms): 1,522 to 1,812 s each on 16 vCPUs (AMD EPYC).", "PBEsol relaxation in VASP, 2 runs (65 atoms): 73 to 133 s each on 16 vCPUs (AMD EPYC, Intel Xeon).", "PBEsol force constants in VASP, 2 runs (65 atoms): 306 to 349 s each on 16 vCPUs (AMD EPYC)."]}